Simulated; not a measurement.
{"formula": "Ni2PtGa", "space_group": "P4/mmm", "property": "magnetic moments under pressure", "method": {"name": "r²SCAN, from cells of slightly less and more volume with the shape and atoms relaxed, at 0 K", "program": "dft", "known_error": "In our tests of r²SCAN on three strongly magnetic metals, the net moment's fall with pressure was within 12% of the measured one in two of them, but three times too small in YFe₂, and in 29 crystals whose d ln m/d ln V was 1 or more, another meta-GGA found no magnetic order in half, and typically differed by a factor of two in the rest."}, "notes": ["The values leave out spin–orbit coupling.", "The remaining notes are on the crystal's structure and ground state.", "r²SCAN can give a metal moments that are too large, or that the real one lacks, and can choose the wrong order."], "structure": {"cell": {"a": 3.662, "c": 3.727}, "sites": [["Ni", "2e", 0, 0.5, 0.5], ["Pt", "1a", 0, 0, 0], ["Ga", "1c", 0.5, 0.5, 0]], "relaxed_in": "r²SCAN", "starting_structure": "a calculated one from the Materials Project"}, "values": {"log_moment_slope_with_log_volume": 1.15, "hydrostatic_bulk_modulus_GPa": 211}, "ground_state": {"method": "r²SCAN", "program": "dft", "energy_above_hull_meV_per_atom": 0, "magnetic_order": "ferromagnetic"}, "notes_on_the_results": {"notes": ["With 2% less and more volume (steps of 0.02 in ln V), and the shape and atoms relaxed, in the same magnetic order, the pressure changes by +4.43 and −4.01 GPa, which is a bulk modulus of 211 GPa. Each 1% of volume changes a by 0.32% and c by 0.36%.", "The integral of the spin density's size, which is 0.34 μB per atom, changes by −2.29% when squeezed and by +2.32% when stretched, so d ln m/d ln V is 1.15. The net moment changes by −0.015 and +0.015 μB per formula unit."]}, "run_times": {"this_property": ["r²SCAN relaxation in a fixed cell, 7 runs (4 atoms, 4,056 k-points, spin-polarised, 1 step): 10 to 14 s each on 16 vCPUs (AMD EPYC), summing to 84 s."]}}